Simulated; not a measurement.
{"formula": "RbTl2VF6", "space_group": "P2_1/c", "property": "orbital make-up of the electronic states", "method": {"name": "r²SCAN+U (U = 1 eV on V), with Löwdin's projections of the states", "program": "our DFT code", "known_error": "In our tests on eleven compounds of Cr to Ni, VASP's U, which acts on other orbitals than our DFT code's, gave the d states 1 to 9 points more of the valence edge, in one made the lowest empty state another band's, and moved the d states' centre up by up to 0.4 eV and the anion's p down by up to 0.6 in the five where those were compared, while another choice of orbitals often changes a share by 10 to 60% of itself."}, "notes": ["Our DFT code projects the states on free atoms' orbitals, made orthogonal by Löwdin's method, and our own script averages over energy, so counts and shares are approximate.", "A shell's centre is the mean energy of the middle 80% of its filled states, over all its element's atoms, and its marks are the means around their 10% and 90% points. Its count includes its share of the bonds, so a formally empty shell has one too.", "What a shell has below the lowest energy that is counted, as in the 2s bands of N, O and F, is left out, so its count can be short.", "Energies are from the valence-band top, and states are counted down to −12 eV, or −17 for Rb 4p and Tl 6s. A shell may have gaps between its marks, so its centre is a mean and needn't be a level. Weight in a distant band can pull a mark far out, and the centre too.", "The U lowers the filled states of the shell that it acts on and raises the empty ones, so these figures depend on its size.", "The shares of the highest filled and the lowest empty state are means over any states that are degenerate with them. Those within 0.3 eV can differ, since a flatter band nearby can outweigh that state.", "The rest of the states lies in shells that aren't named, such as most elements' outer s, or in no orbital, as between the atoms. Most metals' empty p shells aren't projected on, so their neighbours' counts and shares take in part of that weight.", "These states are calculated without spin–orbit coupling, which would split Rb 4p and Tl 6p.", "The remaining notes are on the crystal's structure and ground state.", "In our tests on five chlorides and bromides, the gap in r²SCAN with a U was up to 1.5 eV too narrow. We have tested no fluoride, whose gap may be several eV too narrow.", "r²SCAN+U can choose the wrong magnetic order, or give one to a crystal that really has none."], "caution": "The crystal's structure or ground state is in some doubt; see the notes after the results.", "structure": {"cell": {"a": 5.965, "b": 6.898, "c": 10.975, "beta": 123.95}, "sites": [["Rb", "2a", 0, 0, 0], ["Tl", "4e", 0.2169, 0.0364, 0.7289], ["V", "2d", 0.5, 0, 0.5], ["F", "4e", 0.2087, 0.1492, 0.4969], ["F", "4e", 0.266, 0.7226, 0.9385], ["F", "4e", 0.344, 0.0663, 0.2971]], "relaxed_in": "r²SCAN+U (U = 1 eV on V)", "starting_structure": "a calculated one from the Alexandria database"}, "values": {"filled_shells": {"Rb 4p": {"electrons_per_atom": 5.9, "centre_eV": -10.22, "lower_mark_eV": -10.3, "upper_mark_eV": -9.7}, "Tl 6s": {"electrons_per_atom": 1.9, "centre_eV": -4.03, "lower_mark_eV": -6.3, "upper_mark_eV": -2.4}, "Tl 6p": {"electrons_per_atom": 0.4, "centre_eV": -4.66, "lower_mark_eV": -7.2, "upper_mark_eV": -2.4}, "V 3d": {"electrons_per_atom": 2.9, "centre_eV": -2.3, "lower_mark_eV": -5.8, "upper_mark_eV": 0.0}, "F 2p": {"electrons_per_atom": 5.6, "centre_eV": -4.62, "lower_mark_eV": -5.9, "upper_mark_eV": -3.5}}, "shares_within_0.3_eV_of_the_valence_band_top_percent": {"V 3d": 80, "F 2p": 17, "Tl 6p": 2, "the rest": 1}, "shares_within_0.3_eV_of_the_conduction_band_bottom_percent": {"V 3d": 87, "F 2p": 10, "Tl 6p": 2, "the rest": 1}, "shares_of_the_highest_filled_state_percent": {"V 3d": 77, "F 2p": 21, "Tl 6s": 1, "the rest": 1}, "shares_of_the_lowest_empty_state_percent": {"V 3d": 86, "F 2p": 8, "Tl 6p": 5, "the rest": 1}, "other_spins_edge_below_the_valence_band_top_eV": 2.3, "other_spins_edge_above_the_conduction_band_bottom_eV": 0.95, "top_and_bottom_have_opposite_spins": false}, "ground_state": {"method": "r²SCAN+U", "program": "our DFT code", "energy_above_hull_meV_per_atom": 4, "magnetic_order": "ferromagnetic", "kind_of_order_is_decided_in_this_method": false}, "notes_on_the_results": {"notes": ["The highest energy at which Rb 4p holds most of the states is −10.12 eV, and the next band begins 3.45 eV above that.", "The remaining notes are on the crystal's structure and ground state.", "The magnetic order is undecided, since the lowest states are too close to rank with confidence.", "The electrons with a U may settle in several states, and this is the lowest that a search found in this cell."]}, "run_times": {"this_property": ["Our DFT code, r²SCAN+U single point with density of states (20 atoms, 60 k-points, 480-point k-mesh for the density of states, spin-polarised): 4.1 min on 16 vCPUs (Intel Xeon)."]}}